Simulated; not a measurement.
{"formula": "RbBrO3", "space_group": "R3m", "property": "Bader charges", "method": {"name": "r²SCAN, with Bader's analysis of the density", "program": "our DFT code", "known_error": "In our tests on over 100 crystals, our DFT code's and VASP's mean charges of an element differed by 0.01 e in the median, and by about 0.3 e at most, in perchlorates, where our DFT code's match a calculation with all the electrons."}, "notes": ["A Bader charge is not an oxidation state: in a salt it's usually smaller, and in an alloy it also counts how the atoms share the space.", "Our own script averages the atoms' charges, and gives any maximum of the density on a bond between two like atoms of a non-metal or metalloid to those atoms.", "The remaining notes are on the crystal's structure and ground state.", "The gap in r²SCAN is typically 20 to 30% too narrow, by our tests."], "caution": "The crystal's structure or ground state is in some doubt; see the notes after the results.", "structure": {"cell": {"a": 6.204, "c": 8.099}, "sites": [["Rb", "3a", 0, 0, 0], ["Br", "3a", 0, 0, 0.4731], ["O", "9b", 0.1409, 0.8591, 0.3877]], "relaxed_in": "r²SCAN", "starting_structure": "a calculated one from the Materials Project"}, "values": {"mean_charges_e": {"Rb": 0.89, "Br": 2.11, "O": -1.0}, "mean_basin_volumes_Å3": {"Rb": 25.9, "Br": 13.4, "O": 16.9}}, "ground_state": {"method": "r²SCAN", "program": "our DFT code", "energy_above_hull_meV_per_atom": 134, "magnetic_order": "none"}, "notes_on_the_results": {"notes": ["The remaining notes are on the crystal's structure and ground state.", "Learned potentials relaxed some other structures of this formula and put them higher, and DFT didn't calculate them, so one may still be lower."]}, "run_times": {"this_property": ["Our DFT code, r²SCAN single point with Bader charges (5 atoms, 500 k-points): 8 s on 4 vCPUs (AMD EPYC)."]}}